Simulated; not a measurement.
{"formula": "C16H12Cl4N2", "space_group": "P2_1/c", "property": "spin–orbit splittings at the band edges", "method": {"name": "r²SCAN with spin–orbit coupling", "program": "dft", "known_error": "In our tests on 11 semiconductors with no atom heavier than tellurium, r²SCAN's split-off energies were typically 5% under the measured ones (in Carrier and Wei, arXiv:cond-mat/0403409), while its gaps are usually too narrow, and its spin splittings have had only one test against measurement (Sakano et al., arXiv:1205.3005)."}, "notes": ["The bands, and so the gap, were made self-consistent with spin–orbit coupling, with no atom moved.", "The crystal has an inversion, which with time reversal keeps every level twofold, so no band's spins are split.", "Coordinates of k are in the reciprocal axes of the conventional cell.", "The remaining notes are on the crystal's structure and ground state.", "In a crystal of molecules, the gap in r²SCAN+rVV10 was typically 35 to 45% narrower than by G₀W₀ in our tests."], "structure": {"cell": {"a": 13.637, "b": 3.852, "c": 14.727, "beta": 99.1}, "sites": [["C", "4e", 0.0788, 0.1627, 0.3621], ["C", "4e", 0.1002, 0.1897, 0.4648], ["C", "4e", 0.1931, 0.1443, 0.0076], ["C", "4e", 0.2054, 0.0429, 0.0999], ["C", "4e", 0.2707, 0.0832, 0.958], ["C", "4e", 0.2923, 0.6141, 0.6408], ["C", "4e", 0.3579, 0.5751, 0.4989], ["C", "4e", 0.3695, 0.6751, 0.5906], ["H", "4e", 0.0052, 0.055, 0.3405], ["H", "4e", 0.084, 0.0817, 0.8311], ["H", "4e", 0.134, -0.0018, 0.3367], ["H", "4e", 0.1456, 0.0855, 0.139], ["H", "4e", 0.2645, 0.1669, 0.8871], ["H", "4e", 0.4178, 0.6213, 0.4601], ["N", "4e", 0.0429, 0.0775, 0.5207], ["Cl", "4e", 0.3034, 0.7394, 0.7547], ["Cl", "4e", 0.4783, 0.8677, 0.6411]], "relaxed_in": "r²SCAN+rVV10", "starting_structure": "a measured one from the Crystallography Open Database"}, "values": {"r²SCAN_gap_without_the_coupling_eV": 2.34, "r²SCAN_gap_with_the_coupling_eV": 2.34, "valence_top_at": "near k = (0.5, 0.5, −0.33)", "conduction_bottom_at": "zone-boundary point k = (0.5, 0, 0)", "valence_spin_splitting_meV": 0, "valence_spin_splitting_coefficient_α_eV_Å": 0, "conduction_spin_splitting_meV": 0, "conduction_spin_splitting_coefficient_α_eV_Å": 0}, "ground_state": {"method": "r²SCAN+rVV10", "program": "dft", "energy_above_hull_meV_per_atom": 313, "magnetic_order": "none"}, "notes_on_the_results": {"notes": ["Without the coupling, neither edge is a threefold level that lies clear of the other bands, so no split-off energy is given.", "The remaining notes are on the crystal's structure and ground state.", "Its volume ends 6% smaller than in the measured structure from which it began. The calculation leaves out thermal and zero-point expansion."]}, "run_times": {"this_property": ["r²SCAN single point, 2 runs (68 atoms): 15 s (18 k-points) and 32 s (60 k-points) on 16 vCPUs (Intel Xeon).", "r²SCAN single point with band energies, 2 runs (68 atoms, 18 k-points): 38 s (bands at 37 k-points) and 51 s (bands at 41 k-points) on 16 vCPUs (Intel Xeon).", "r²SCAN+SOC single point with band energies (68 atoms, 18 k-points, with a search for the band edges over many further k-points): 43 s on 16 vCPUs (Intel Xeon).", "Together these used 48 vCPU-minutes."]}}